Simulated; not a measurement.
{"formula": "Ba2MgAs2", "space_group": "Ibam", "property": "electronic permittivity and Born charges", "method": {"name": "HSE06 perturbation theory, with the ions held, on the structure from r²SCAN+rVV10", "program": "dft", "known_error": "In our tests of HSE06 on 19 crystals without moments, the electronic permittivity was typically 2% from the measured one, and at worst 35% too low."}, "notes": ["The indices and the reflectance, at normal incidence, hold well below the gap and above the vibrations, and the polarisability is by Clausius and Mossotti's relation. A single permittivity is a mean over directions, and the single index and the reflectance follow from the mean electronic permittivity. The principal indices are listed lowest first, and the birefringence is their spread.", "Tensors have x along a and y in the plane of a and b, and a Born tensor is that of the atom at its site's listed position, with a row for each direction of the field.", "The structure's stability wasn't tested in HSE06."], "caution": "Some of these results are doubtful; see the notes after them.", "values": {"electronic_permittivity": 7.8, "refractive_index": 2.79, "principal_refractive_indices": [2.73, 2.738, 2.905], "birefringence": 0.176, "reflectance_below_the_gap": 0.223, "electronic_polarisability_Å3_per_formula_unit": 26.2, "electronic_permittivity_tensor": [[7.5, 0, 0], [0, 7.45, 0], [0, 0, 8.44]], "born_charges_e": [{"site": "Ba", "mean": 2.56, "tensor": [[2.48, 0.36, 0], [0.03, 2.55, 0], [0, 0, 2.66]]}, {"site": "Mg", "mean": 1.59, "tensor": [[1.52, 0, 0], [0, 1.18, 0], [0, 0, 2.08]]}, {"site": "As", "mean": -3.36, "tensor": [[-3.24, -0.5, 0], [-0.47, -3.14, 0], [0, 0, -3.7]]}]}, "structure": {"cell": {"a": 7.138, "b": 13.41, "c": 6.622}, "sites": [["Ba", "8j", 0.1762, 0.3569, 0], ["Mg", "4a", 0, 0, 0.25], ["As", "8j", 0.2111, 0.1094, 0]], "relaxed_in": "r²SCAN+rVV10", "starting_structure": "a guess, made by putting other elements into another crystal's structure, and relaxing or resizing it with learned potentials"}, "ground_state": {"method": "r²SCAN+rVV10", "program": "dft", "energy_above_hull_meV_per_atom": 0, "magnetic_order": "none"}, "notes_on_the_results": {"notes": ["Those differ slightly, which adds to the error of any difference between the runs, and can by itself fail a check.", "The field's k-mesh was a little too coarse. So HSE06's response is corrected by two thirds of the change that r²SCAN shows from that mesh to a converged one, since HSE06's electronic permittivity changed by about that share in our tests. Uncorrected, the mean electronic permittivity is 7.59.", "Where the gap without exact exchange is narrow or closed, as it is here, HSE06's electronic permittivity can be far off.", "The remaining notes are on the crystal's structure and ground state.", "At its size, the gap in r²SCAN+rVV10 is typically 20 to 40% too narrow, by our tests, and can be under half the real one."]}, "run_times": {"this_property": ["HSE06 single point (10 atoms, 32 k-points): 17 s on 16 vCPUs (Intel Xeon).", "HSE06 DFPT permittivity and Born charges with their ground state (10 atoms, 32 k-points): 17 min on 32 vCPUs (AMD EPYC).", "r²SCAN DFPT permittivity and Born charges with their ground state (10 atoms, 32 k-points): 52 s on 16 vCPUs (AMD EPYC).", "r²SCAN DFPT permittivity and Born charges with their ground state (10 atoms, 75 k-points, 7×7×7 k-mesh for the density and further k-points of its own for the field's response): 66 s on 16 vCPUs (AMD EPYC).", "Together these used 9.5 vCPU-hours."]}}